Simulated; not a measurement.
{"formula": "Ba2CoF6", "space_group": "I4/mmm", "property": "infrared spectrum", "method": {"name": "r²SCAN+U (U = 2.3 eV on Co), from the harmonic vibrations at Γ and the Born charges, with those charges from Berry phases, and with the electronic permittivity in HSE06", "program": "dft", "known_error": "In our tests of r²SCAN on 200 measured infrared and Raman lines of 41 crystals, half of the frequencies were within 1.6% and nine in ten within 7%, soft ones worst, but no intensity was compared with a measurement; none of those tests was on a magnet."}, "notes": ["In our tests HSE06's electronic permittivity was 5% below the measured one in MnO, and 7 to 25% below PBEsol+U's in four oxides.", "By symmetry, the optical modes are 2A1g + B1g + 3Eg, seen in Raman spectra alone; 4A2u + 5Eu, seen in infrared spectra alone; and B2u, seen in neither.", "The magnetic order has less symmetry than the atoms, and the modes are averaged over its domains, so any splitting that it causes is left out.", "The lines are at their harmonic, transverse frequencies. Stability away from Γ wasn't calculated. Intensities are areas, averaged over directions and for a mole of the formula as it's written. A relative one has the largest as 100, and is null where symmetry forbids the line. Brackets give the direction of the field that is absorbed. Only the main shares of the kinetic energy are given. A line with no motion named may still stretch bonds.", "The remaining notes are on the crystal's structure and ground state.", "In our tests on five chlorides and bromides, the gap in r²SCAN with a U was up to 1.5 eV too narrow. We have tested no fluoride, whose gap may be several eV too narrow.", "r²SCAN+U can choose the wrong magnetic order, or give one to a crystal that really has none."], "structure": {"cell": {"a": 4.117, "c": 16.07}, "sites": [["Ba", "4e", 0, 0, 0.3491], ["Co", "2a", 0, 0, 0], ["F", "4c", 0, 0.5, 0], ["F", "4d", 0, 0.5, 0.25], ["F", "4e", 0, 0, 0.1221]], "relaxed_in": "r²SCAN+U (U = 2.3 eV on Co)", "starting_structure": "a calculated one from the Materials Project"}, "values": {"infrared_active_lines": 9, "strongest_line_cm-1": 197, "its_intensity_km_per_mol": 703, "total_intensity_km_per_mol": 2051, "highest_polar_longitudinal_frequency_cm-1": 513, "lines": [{"frequency_cm-1": 72, "symmetry": "Eu (⊥ c)", "relative_intensity": 25, "raman_active": false, "kinetic_energy": "F 44%, Co 29%, Ba 27%"}, {"frequency_cm-1": 77, "symmetry": "A2u (∥ c)", "relative_intensity": 22, "raman_active": false, "kinetic_energy": "F 47%, Ba 32%, Co 21%"}, {"frequency_cm-1": 78, "symmetry": "Eg", "relative_intensity": null, "raman_active": true, "kinetic_energy": "Ba 99%"}, {"frequency_cm-1": 145, "symmetry": "B2u", "relative_intensity": null, "raman_active": false, "kinetic_energy": "F 100%"}, {"frequency_cm-1": 145, "symmetry": "A1g", "relative_intensity": null, "raman_active": true, "kinetic_energy": "Ba 99%"}, {"frequency_cm-1": 145, "symmetry": "Eu (⊥ c)", "relative_intensity": 17, "raman_active": false, "kinetic_energy": "F 95%"}, {"frequency_cm-1": 154, "symmetry": "Eg", "relative_intensity": null, "raman_active": true, "kinetic_energy": "F 100%"}, {"frequency_cm-1": 197, "symmetry": "Eu (⊥ c)", "relative_intensity": 100, "raman_active": false, "kinetic_energy": "F 63%, Co 35%"}, {"frequency_cm-1": 226, "symmetry": "Eu (⊥ c)", "relative_intensity": 8, "raman_active": false, "kinetic_energy": "F 86%"}, {"frequency_cm-1": 231, "symmetry": "A2u (∥ c)", "relative_intensity": 21, "raman_active": false, "kinetic_energy": "F 67%, Co 33%"}, {"frequency_cm-1": 235, "symmetry": "B1g", "relative_intensity": null, "raman_active": true, "kinetic_energy": "F 100%"}, {"frequency_cm-1": 287, "symmetry": "Eg", "relative_intensity": null, "raman_active": true, "kinetic_energy": "F 99%"}, {"frequency_cm-1": 318, "symmetry": "A2u (∥ c)", "relative_intensity": 34, "raman_active": false, "kinetic_energy": "F 93%"}, {"frequency_cm-1": 422, "symmetry": "Eu (⊥ c)", "relative_intensity": 47, "raman_active": false, "kinetic_energy": "F 86%", "motion": "stretches Co–F"}, {"frequency_cm-1": 423, "symmetry": "A1g", "relative_intensity": null, "raman_active": true, "kinetic_energy": "F 99%", "motion": "stretches Co–F"}, {"frequency_cm-1": 479, "symmetry": "A2u (∥ c)", "relative_intensity": 18, "raman_active": false, "kinetic_energy": "F 67%, Co 32%", "motion": "stretches Co–F"}]}, "ground_state": {"method": "r²SCAN+U", "program": "dft", "energy_above_hull_meV_per_atom": 7, "magnetic_order": "antiferromagnetic"}, "notes_on_the_results": {"notes": ["The Born charges, as means over directions and each element's atoms, are 2.69 for Ba, 2.17 for Co and −1.26 for F.", "The remaining notes are on the crystal's structure and ground state.", "Another structure of this formula, one built by analogy with a form of Ba₂CuF₆, in space group Cmce, lies 5 meV per atom below the crystal."]}, "run_times": {"this_property": ["r²SCAN+U finite-difference Γ-point phonons with their ground state (18 atoms, 36 k-points, spin-polarised): 21 min on 16 vCPUs (AMD EPYC).", "r²SCAN+U single point with Berry-phase polarisation, 6 runs (18 atoms, 48 k-points, spin-polarised): 87 s to 2.5 min each on 4 vCPUs (AMD EPYC), summing to 13 min.", "r²SCAN+U single point with Berry-phase polarisation, 11 runs (18 atoms, 48 k-points, spin-polarised): 52 to 94 s each on 16 vCPUs (AMD EPYC), summing to 13 min.", "HSE06 single point (18 atoms, 12 k-points, spin-polarised): 1.8 min on 16 vCPUs (AMD EPYC).", "HSE06 DFPT permittivity and Born charges with their ground state (18 atoms, 12 k-points, spin-polarised): 13 min on 16 vCPUs (AMD EPYC).", "Together these used 14 vCPU-hours."]}}